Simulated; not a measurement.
{"formula": "Ba3AlP3", "space_group": "P2_1/c", "property": "effective masses", "method": {"name": "r²SCAN+rVV10 without spin–orbit coupling or phonons, as the bare bands' conductivity masses, averaged over each edge's carriers at 300 K", "program": "The DFT code and BoltzTraP2 26.3.1", "known_error": "In our tests against HSE06 with spin–orbit coupling, r²SCAN's mean masses were 8% off for the electrons of 12 semiconductors and 13% off for the holes of nine, which were mostly too light."}, "notes": ["A carrier's mass is the harmonic mean over directions.", "The distance to the next band is the least at one k-point, among the states within 0.1 eV of the edge.", "Coordinates of k are in the reciprocal axes of the conventional cell.", "The remaining notes are on the crystal's structure and ground state.", "The gap in r²SCAN+rVV10 is typically 20 to 30% too narrow, by our tests."], "values": {"electron_mass_mₑ": 0.8, "electron_masses_by_direction_mₑ": {"at 2° from [101]": 0.55, "along b": 0.76, "at 18° from [10−1]": 1.6}, "electron_density_of_states_mass_mₑ": 1.1, "effective_density_of_conduction_states_at_300_K_per_cm3": 2.8e+19, "conduction_bottom_at": "Γ", "distance_to_the_next_conduction_band_eV": 0.0, "hole_mass_mₑ": 2.7, "hole_masses_by_direction_mₑ": {"along b": 2.0, "at 14° from the normal to the ab plane": 2.9, "at 14° from a": 3.7}, "hole_density_of_states_mass_mₑ": 6.7, "effective_density_of_valence_states_at_300_K_per_cm3": 4.3e+20, "valence_top_at": "near k = (0.25, 0.26, 0.27)", "distance_to_the_next_valence_band_eV": 0.0}, "structure": {"cell": {"a": 8.82, "b": 7.769, "c": 12.578, "beta": 99.68}, "sites": [["Ba", "4e", 0.0936, 0.1737, 0.1259], ["Ba", "4e", 0.2932, 0.7321, 0.7786], ["Ba", "4e", 0.3972, 0.2334, 0.9208], ["Al", "4e", 0.1747, 0.5795, 0.038], ["P", "4e", 0.0602, 0.0712, 0.376], ["P", "4e", 0.2493, 0.6286, 0.5094], ["P", "4e", 0.3829, 0.0654, 0.6511]], "relaxed_in": "r²SCAN+rVV10", "starting_structure": "a calculated one from the Alexandria database"}, "ground_state": {"method": "r²SCAN+rVV10", "program": "dft", "energy_above_hull_meV_per_atom": 0, "magnetic_order": "none"}, "notes_on_the_results": {"notes": ["The valence band comes within 0.02 eV of its top at a point near k = (0.48, 0.36, −0.01) too."]}, "run_times": {"this_property": ["r²SCAN+rVV10 single point with band energies, 7 runs (28 atoms, 12 k-points): from 8 s (bands at 1 k-point) to 2.0 min (bands at 320 k-points) on 16 vCPUs (AMD EPYC), summing to 7.3 min.", "BoltzTraP2, band interpolation and Boltzmann transport (28 atoms, 14 bands, 658 irreducible k-points): 17 s on 4 vCPUs (AMD EPYC).", "Together these used 2.0 vCPU-hours."]}}